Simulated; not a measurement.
{"kind": "a ferroelectric domain wall in a random alloy", "material": "Hf₀.₉₈₆Si₀.₀₁₄O₂", "phase": "the polar orthorhombic phase (Pca2₁), with its long axis a, its polar and spacer layers of oxygen stacked along b, and its polar axis c. Its non-polar parent is taken as the cubic fluorite", "condition": "on its own relaxed lattice", "wall": "180° wall on (010), with the tetragonal pattern kept and the polar layers in register", "domains": "B is A under the operation (−a,b,−c) about a cation's site of the cubic fluorite. The tetragonal pattern is the oxygen columns' alternating shift along a.", "route": "As the wall moves, each oxygen stays within its own tetrahedron of cations.", "method": "Plane-wave PAW DFT at 0 K, with no applied field and no zero-point energy, in the DFT code, whose builds are named with the runs below. The main method is r²SCAN+rVV10, on whose forces the structures were relaxed. The periodic cell has 216 sites and two walls, and is 45 Å long. It holds one random arrangement (number 2), with the guests spread evenly over the planes, and its lattice is the single domain's, relaxed in the host's shape. The wall's energy is the mean of four walls, from two cells in which the domains have changed places, so that the alloy's local preference for either domain cancels. One wall was then put at four places, 5.0 Å apart, which climbing elastic bands join. The learned potential PET-MAD proposed starts and steps. It relaxed 6 shaken copies of each single domain, 11 of each place of the wall and several starting paths for each band, and DFT tried the lowest. A copy of a single domain in which a row had reversed wasn't counted, though in a rich alloy one can be lower. The values in r²SCAN, PBEsol, LDA and HSE06 are single points on the main method's structures, stretched as each one's lattice of the pure host is, which tend to agree better than separate relaxations would. At this wall the LDA can favour the form halfway through a step, where it usually has no point. So its barriers, which count from a band's ends, can lie far under its highest climbs, as they did by 21 to 69% in three alloys that are rich in Zr. In a rich alloy the pure host's stretch leaves the other methods under stress. The DFT code's energies are on a shifted 2×2×1 k-mesh, at a cutoff of 540 eV (510 in HSE06). Its search for lower electronic states was on for each of those points, which were closed shells, without spin. No mean is given in the LDA.", "numerical_checks": "One arrangement in a small cell is only a sample. Along one series of AlScN the wall's energy strayed from a smooth trend by up to about 20%. Barriers hold only for the cell that is named, since in AlN eight lone defects' effects on one changed by 100% of their mean size, on average, in a cell of twice the area.", "series": ["The 180° wall on (010), with the tetragonal pattern kept and the polar layers in register, moving so that each oxygen stays within its own tetrahedron of cations, in HfO₂ alloyed with Si, in arrangement 2, changing the share of its Hf that is replaced", "The 180° wall on (010), with the tetragonal pattern kept and the polar layers in register, moving so that each oxygen stays within its own tetrahedron of cations, in HfO₂ with about 2% of its Hf replaced, in arrangement 2, changing the guests"], "lab_check": "No measured wall energy, barrier or binding energy was found for HfO₂ or ZrO₂, so these values are unchecked. Of the first twelve 180° walls calculated in Hf₀.₅Zr₀.₅O₂, the main method's lowest is the one that is locally Pbca, which is the one that has been imaged (PMC8814215). That is a weak test, since earlier calculations agree. A preprint's line scans find more La at two of HfO₂'s walls than in the domains (arXiv:2603.15041), and our mark, set beforehand, was that La paired with a vacancy binds by over 0.05 eV at more than half of the walls. It does so at four of the six that were calculated, one of them by only 0.07 eV, and the other two give no binding, since the vacancy hops. That too is weak, as it tests only a sign, and our rule for telling a hop was settled after those runs.", "doubts": ["Some of these results are doubtful; see the notes after them."], "wall_energy_mJ_per_m2": {"r²SCAN+rVV10": 357, "r²SCAN": 326, "PBEsol": 333, "LDA": 376, "HSE06": 313}, "mean_barrier_of_the_three_steps_in_both_directions_mJ_per_m2": {"r²SCAN+rVV10": 84, "r²SCAN": 89, "PBEsol": 75, "HSE06": 80}, "agreement": "The methods agree on the sign of the wall's energy, and span 17% of the largest value. The methods agree on the sign of the mean barrier to one step of the wall, and span 16% of the largest value.", "frame": "The wall lies in the xy plane, with the domain A above it and B below, and a step moves it upwards, so that B grows. From the non-polar parent, A's cations are shifted against its anions towards +x, and B's towards −x, and at a 90° wall both towards +z as well. A row is a line of atoms along x.", "steps": [{"band": 1, "cations_beside_the_oxygens_that_move": {"Hf": 8}, "barrier_upwards_and_downwards_eV": {"r²SCAN+rVV10": [0.284, 0.271], "r²SCAN": [0.299, 0.286], "PBEsol": [0.255, 0.243], "LDA": [0.218, 0.205], "HSE06": [0.272, 0.26]}}, {"band": 2, "cations_beside_the_oxygens_that_move": {"Hf": 8}, "barrier_upwards_and_downwards_eV": {"r²SCAN+rVV10": [0.278, 0.277], "r²SCAN": [0.294, 0.294], "PBEsol": [0.249, 0.248], "LDA": [0.211, 0.209], "HSE06": [0.267, 0.267]}}, {"band": 3, "cations_beside_the_oxygens_that_move": {"Hf": 8}, "barrier_upwards_and_downwards_eV": {"r²SCAN+rVV10": [0.276, 0.279], "r²SCAN": [0.293, 0.295], "PBEsol": [0.247, 0.249], "LDA": [0.207, 0.21], "HSE06": [0.266, 0.268]}}], "in_r²SCAN+rVV10": {"lattice_Å": {"a": 5.239, "b": 5.009, "c": 5.039}, "shift_between_the_domains_as_a_share_of_the_pure_host's": 0.989, "wall's_area_in_the_cell_Å2": 52.8, "pure_host's_wall_energy_mJ_per_m2": 420, "bonds_and_charges": {"about": "An ion's neighbours are the counter-ions within 1.27 times the mean of its three shortest bonds.", "in_a_single_domain": {"O": {"least_and_most_Bader_charge": [-1.52, -1.29]}, "Hf": {"ions_by_number_of_neighbours": {"6": 2, "7": 69}, "shortest_mean_longest_bond_Å": [1.962, 2.143, 2.402], "least_and_most_Bader_charge": [2.72, 2.74]}, "Si": {"ions_by_number_of_neighbours": {"6": 1}, "shortest_mean_longest_bond_Å": [1.756, 1.856, 2.095], "least_and_most_Bader_charge": [3.29, 3.29]}}, "within_2.9_Å_of_the_walls": {"O": {"least_and_most_Bader_charge": [-1.39, -1.34]}, "Hf": {"ions_by_number_of_neighbours": {"7": 16}, "shortest_mean_longest_bond_Å": [1.992, 2.161, 2.46], "least_and_most_Bader_charge": [2.73, 2.74]}}}}, "gap_on_the_k-mesh,_which_misses_Γ,_in_a_single_domain_and_with_the_walls_eV": {"r²SCAN+rVV10": [4.97, 4.7], "HSE06": [6.1, 5.82]}, "structure_in_r²SCAN+rVV10": {"about": "The atoms within 2.9 Å of the plane where the domains were joined, in Å.", "cell": [[5.039, 5.239, 0.0], [-5.039, 5.239, 0.0], [0.297, 0.015, 45.257]], "atoms": ["O 1.799 1.871 -2.842", "O -0.720 6.007 -2.844", "O 1.865 4.522 -2.250", "O 4.385 3.355 -2.247", "O 1.798 7.112 -2.844", "O -0.722 0.768 -2.842", "O -3.174 4.523 -2.248", "O -0.656 3.357 -2.251", "Hf 0.142 -0.080 -1.224", "Hf 2.661 2.720 -1.223", "Hf 0.142 5.159 -1.224", "Hf -2.378 2.720 -1.224", "O 1.333 1.159 -0.017", "O -1.186 6.720 -0.016", "O 1.320 3.697 -0.013", "O 3.839 4.183 -0.012", "O 1.334 6.398 -0.018", "O -1.186 1.482 -0.017", "O -3.719 3.697 -0.012", "O -1.199 4.183 -0.013", "Hf -0.014 2.721 1.208", "Hf -2.533 5.159 1.208", "Hf -0.015 7.961 1.209", "Hf 2.505 5.159 1.209", "O 0.863 1.868 2.813", "O -1.656 6.013 2.813", "O 0.784 4.523 2.224", "O 3.304 3.358 2.225", "O 0.864 7.106 2.812", "O -1.656 0.774 2.813", "O -4.254 4.523 2.225", "O -1.735 3.358 2.224"]}, "notes_on_the_results": {"doubts": ["As those two cells relaxed, 2 of their 36 rows moved by over a third of a reversal, so the walls aren't all flat.", "The three steps happen to pass no Si."]}, "run_times": ["r²SCAN+rVV10 relaxation of the unit cell, with starts or steps proposed by the learned potential PET-MAD, and its Berry phases (12 atoms): 73 s on 8 vCPUs (AMD EPYC).", "r²SCAN+rVV10 relaxations and elastic bands of a clean wall in the DFT code, with starts or steps proposed by the learned potential PET-MAD (108 atoms): 2,751 s on 8 vCPUs (AMD EPYC).", "r²SCAN+rVV10 single points, with a search for lower electronic states (108 atoms): 905 s on 8 vCPUs (AMD EPYC).", "r²SCAN+rVV10 relaxations of the alloy's two single domains, in the DFT code, with starts or steps proposed by the learned potential PET-MAD (216 atoms): 940 s on 16 vCPUs (AMD EPYC).", "r²SCAN+rVV10 relaxations of the alloy with the wall at one place, in the DFT code, with starts or steps proposed by the learned potential PET-MAD, 5 runs (216 atoms): 910 to 2,690 s each on 16 vCPUs (AMD EPYC, Intel Xeon).", "r²SCAN+rVV10 elastic bands of one step of the wall, in the DFT code, with starts or steps proposed by the learned potential PET-MAD, 3 runs (216 atoms): 1,919 to 2,335 s each on 16 vCPUs (AMD EPYC).", "r²SCAN+rVV10 single points, with a search for lower electronic states (216 atoms): 6,947 s on 16 vCPUs (AMD EPYC 9755).", "r²SCAN relaxation of the unit cell, with starts or steps proposed by the learned potential PET-MAD, and its Berry phases (12 atoms): 61 s on 8 vCPUs (AMD EPYC).", "r²SCAN single points, with a search for lower electronic states (216 atoms): 3,700 s on 16 vCPUs (Intel Xeon).", "PBEsol relaxation of the unit cell, with starts or steps proposed by the learned potential PET-MAD, and its Berry phases (12 atoms): 63 s on 8 vCPUs (AMD EPYC).", "PBEsol single points, with a search for lower electronic states (216 atoms): 1,644 s on 16 vCPUs (Intel Xeon).", "LDA relaxation of the unit cell, with starts or steps proposed by the learned potential PET-MAD, and its Berry phases (12 atoms): 55 s on 8 vCPUs (AMD EPYC).", "LDA single points, with a search for lower electronic states (216 atoms): 1,328 s on 16 vCPUs (Intel Xeon).", "HSE06 relaxation of the unit cell, with starts or steps proposed by the learned potential PET-MAD (12 atoms): 63 s on 8 vCPUs (AMD EPYC).", "HSE06 single points, with a search for lower electronic states (216 atoms): 366 s on one H100."]}